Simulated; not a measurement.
{"formula": "MnNi2Pd9", "space_group": "P4/mmm", "property": "magnetocrystalline anisotropy and orbital moments", "method": {"name": "r²SCAN with spin–orbit coupling, in the projected form, by second variation, summed by tetrahedra", "program": "dft", "known_error": "On 20 ferromagnetic metals in our tests, given their measured structures and orders, it had the measured easy direction for 16 and the anisotropy constant within a factor of two for 10, but another order can reverse its sign. r²SCAN has no unique form for spins that can tilt. On 60 random magnets with small cells, in the DFT code but with smearing, older PAW data and coarser k-meshes, the spin–orbit part in its multicollinear form, which we trust less, differed from the projected form's by a median of 21%, and had the other sign for 6. In the projected form, second variation came within 10% of self-consistent runs for 56 of the 58 of those that had both."}, "notes": ["The anisotropy is for 0 K, and includes the dipolar energy. We haven't tested the orbital moments against measurements.", "An element's sites are numbered as they come in the structure.", "The remaining notes are on the crystal's structure and ground state.", "r²SCAN can give a metal moments that are too large, or that the real one lacks, and can choose the wrong order."], "structure": {"cell": {"a": 3.845, "c": 11.587}, "sites": [["Mn", "1a", 0, 0, 0], ["Ni", "2g", 0, 0, 0.3382], ["Pd", "1c", 0.5, 0.5, 0], ["Pd", "2e", 0, 0.5, 0.5], ["Pd", "2h", 0.5, 0.5, 0.3354], ["Pd", "4i", 0, 0.5, 0.1711]], "relaxed_in": "r²SCAN", "starting_structure": "a calculated one from the Alexandria database"}, "values": {"anisotropy_constant_MJ_per_m3": -0.47, "anisotropy_energy_meV_per_magnetic_atom": -0.17, "easy_plane_at_right_angles_to": "c", "direction_is_clear_of_the_k_point_error": true, "field_that_turns_it_out_of_the_plane_T": 1.9, "spin_magnetisation_T": 0.61, "orbital_moments_μB": {"spins along c": {"Mn": 0.014, "Ni": 0.095, "Pd1": 0.02, "Pd2": 0.042, "Pd3": 0.041, "Pd4": 0.029}, "spins along a": {"Mn": 0.015, "Ni": 0.1, "Pd1": 0.024, "Pd2": 0.043, "Pd3": 0.038, "Pd4": 0.028}}}, "ground_state": {"method": "r²SCAN", "program": "dft", "energy_above_hull_meV_per_atom": 39, "magnetic_order": "ferromagnetic"}, "notes_on_the_results": {"notes": ["Spin–orbit coupling is added to the collinear state by second variation. In r²SCAN the spin moments within atomic spheres are Mn 4.14, Ni 1.05, Pd1 0.30, Pd2 0.38, Pd3 0.35, Pd4 0.30 μB. The magnetic atoms are taken to be those of Mn and Ni.", "The spins lie in the plane at right angles to c. Along c they cost 0.167 meV per magnetic atom more, so K = −0.47 MJ/m³, to within about 0.09 from the k-points and how they are summed.", "In meV per magnetic atom, the energy along a less that along c is made of −0.088 from spin–orbit coupling in second variation with smearing, −0.065 from removing the smearing and −0.014 from the dipolar fields between the atoms (without a sample's shape). Half the change in each element's spin–orbit energy is Mn −0.006, Ni −0.055, Pd −0.017. That splits what two elements cause together equally between them, and would add up to the first part if second order were exact. The shares leave out what removing the smearing adds, so they are at best a rough guide to which element causes the anisotropy.", "Orbital moments are means over a site's atoms, projected on orthogonalised (Löwdin) atomic orbitals, in second variation, and positive where parallel to the atom's spin.", "As a magnet it has no easy axis, and so no magnetic hardness.", "The dipolar part is summed over the spin density of the run without spin–orbit coupling. It leaves out each atom's field on itself, taking an atom to be all the points that lie nearest to it.", "In its projected form, r²SCAN sees the spin density only along the direction that is being tested, so a tilt of the spins away from that direction has no exchange field.", "By the DFT code's own check, the state without spin–orbit coupling may be unstable. No lower one was sought, and it could have another anisotropy.", "The finest k-mesh has 7,776 points. The directions' energies are summed on it by tetrahedra, which have no smearing but converge more slowly with the k-mesh. The density, the spin and orbital moments and the elements' shares have a Gaussian smearing of 0.1 eV. The PAW data and the cutoff, of 528 eV, are the defaults of the DFT code."]}, "run_times": {"this_property": ["r²SCAN single point (12 atoms, 288 k-points, spin-polarised): 48 s on 8 vCPUs (Intel Xeon).", "NumPy and SciPy, dipolar sum over the spin density: 8 s on 8 vCPUs (Intel Xeon).", "r²SCAN single point with force-theorem magnetic anisotropy, continued from the converged state, 2 runs (12 atoms, 288 k-points, spin-polarised): 6.0 min (2,304-point k-mesh for the non-self-consistent bands) and 12 min (7,776-point k-mesh for the non-self-consistent bands) on 8 vCPUs (Intel Xeon).", "Together these used 2.5 vCPU-hours."]}}